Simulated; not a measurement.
{"formula": "Ba3NiTa2O9", "space_group": "P-3m1", "property": "Bader charges", "method": {"name": "r²SCAN+U (U = 2.4 eV on Ni), with Bader's analysis of the density", "program": "our DFT code", "known_error": "In our tests on over 100 crystals, our DFT code's and VASP's mean charges of an element differed by 0.01 e in the median, and by about 0.3 e at most, in perchlorates, where our DFT code's match a calculation with all the electrons."}, "notes": ["Sites are numbered by element in the order of the structure's list, and are given only where an element's atoms differ by 0.05 e or more.", "A Bader charge is not an oxidation state: in a salt it's usually smaller, and in an alloy it also counts how the atoms share the space.", "Our own script averages the atoms' charges, and gives any maximum of the density on a bond between two like atoms of a non-metal or metalloid to those atoms.", "The values leave out spin–orbit coupling.", "The remaining notes are on the crystal's structure and ground state.", "In our tests on oxides of divalent Mn or Ni, the gap in r²SCAN with a U was mostly too narrow, by up to 1.8 eV.", "With spin–orbit coupling a gap in r²SCAN+U is usually too narrow, so it needn't be nearer the real one than the gap without.", "r²SCAN+U can choose the wrong magnetic order, or give one to a crystal that really has none."], "structure": {"cell": {"a": 5.764, "c": 7.09}, "sites": [["Ba", "1a", 0, 0, 0], ["Ba", "2d", "1/3", "2/3", 0.3387], ["Ni", "1b", 0, 0, 0.5], ["Ta", "2d", "1/3", "2/3", 0.8233], ["O", "3e", 0.5, 0, 0], ["O", "6i", 0.1715, 0.8285, 0.6751]], "relaxed_in": "r²SCAN+U (U = 2.4 eV on Ni)", "starting_structure": "a measured one from the Crystallography Open Database"}, "values": {"mean_charges_e": {"Ba": 1.59, "Ni": 1.38, "Ta": 2.94, "O": -1.34}, "charges_of_unlike_sites_e": {"O1": -1.38, "O2": -1.31}, "mean_basin_volumes_Å3": {"Ba": 21.2, "Ni": 9.0, "Ta": 8.9, "O": 12.6}}, "ground_state": {"method": "r²SCAN+U", "program": "our DFT code", "energy_above_hull_meV_per_atom": 0, "magnetic_order": "antiferromagnetic"}, "run_times": {"this_property": ["Our DFT code, r²SCAN+U single point with Bader charges (30 atoms, 144 k-points, spin-polarised): 37 s on 16 vCPUs (AMD EPYC)."]}}